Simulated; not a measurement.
{"series": "surface segregation, as the strain changes (dopant: Ga; crystal: Si; face: (001)-2×1; cover: none)", "what_changes": "the strain", "about": "These values are gathered from the members' own records, and the series may have further members that aren't given here. A pair of members is compared in the methods that have both. The methods disagree on it if two put it in opposite orders, each by more than any stated margin, and it's otherwise too close to tell if one is within that margin. Signs are counted likewise. A percentage is null where the mean size is within the margin. Agreement between methods doesn't show that they're right.", "quantities": [{"quantity": "the segregation energy from a deep layer to the lowest site in the outermost layer of the atoms that it replaces, with any cover left in place, in eV", "methods_and_checks": ["Plane-wave PAW DFT on slabs in the DFT code, with no zero-point terms. The structures were relaxed with r²SCAN+rVV10, and any other method is a single point on those. This sort of step missed our check against measurements. Against 6 measured segregation enthalpies on Si(001) and Ge(001), r²SCAN+rVV10 was off by 0.29 eV on average (53% of their mean size), and too low in 4. On the same structures the error was 0.30 eV (53%) in HSE06-D3(BJ), 0.26 eV (47%) in rev-vdW-DF2, 0.28 eV (51%) in RPBE. Of 9 differences over 0.3 eV between those cases, r²SCAN+rVV10 had the right sign in 8, and was off by 0.39 eV (72%) on average. The references are all one laboratory's, from growth that may not have reached equilibrium, and no compound was checked. RPBE has no dispersion term, so can put a state that dispersion binds, as it does a large adsorbed molecule, far too high. The methods' agreement is therefore also counted without it. "], "members": [{"member": "strained by −3.0% in its plane", "note": "Its own record lists a doubt. The program warned of one of its states in HSE06-D3(BJ).", "r²SCAN+rVV10": -1.02, "HSE06-D3(BJ)": -1.24, "rev-vdW-DF2": -0.83, "RPBE": -0.81}, {"member": "strained by −1.5% in its plane", "note": "Its own record lists a doubt. The program warned of one of its states in HSE06-D3(BJ).", "r²SCAN+rVV10": -1.16, "HSE06-D3(BJ)": -1.36, "rev-vdW-DF2": -0.96, "RPBE": -0.97}, {"member": "none", "note": "Its own record lists a doubt. On a finer k-mesh, r²SCAN+rVV10 gives -1.21 eV. The program warned of one of its states in HSE06-D3(BJ).", "r²SCAN+rVV10": -1.23, "HSE06-D3(BJ)": -1.4, "rev-vdW-DF2": -1.05, "RPBE": -1.1}, {"member": "strained by +1.5% in its plane", "note": "Its own record lists a doubt. In one of its states a bare dimer is flat, and the methods disagree on what that costs. The program warned of one of its states in HSE06-D3(BJ).", "r²SCAN+rVV10": -1.26, "HSE06-D3(BJ)": -1.4, "rev-vdW-DF2": -1.08, "RPBE": -1.15}, {"member": "strained by +3.0% in its plane", "note": "Its own record lists a doubt. In one of its states a bare dimer is flat, and the methods disagree on what that costs. Its deep reference's carrier is trapped far from the dopant, so the value depends on that depth.", "r²SCAN+rVV10": -1.24, "HSE06-D3(BJ)": -1.37, "rev-vdW-DF2": -1.18, "RPBE": -1.29}], "agreement": {"margin": 0.03, "all methods but RPBE": {"on_each_member's_sign": {"agree": 5, "disagree": 0}, "on_each_pair's_order": {"agree": 6, "disagree": 0, "too_close_to_tell": 4}}, "all methods": {"on_each_member's_sign": {"agree": 5, "disagree": 0}, "on_each_pair's_order": {"agree": 6, "disagree": 0, "too_close_to_tell": 4}}, "HSE06-D3(BJ) against r²SCAN+rVV10": {"on_each_member's_sign": {"agree": 5, "disagree": 0}, "on_each_pair's_order": {"agree": 6, "disagree": 0, "too_close_to_tell": 4}, "mean_difference": -0.172, "mean_absolute_difference_as_percent_of_the_mean_size": 14.6, "mean_absolute_difference_in_changes_between_members_as_percent_of_their_mean_size": 42.9}, "rev-vdW-DF2 against r²SCAN+rVV10": {"on_each_member's_sign": {"agree": 5, "disagree": 0}, "on_each_pair's_order": {"agree": 7, "disagree": 0, "too_close_to_tell": 3}, "mean_difference": 0.162, "mean_absolute_difference_as_percent_of_the_mean_size": 13.7, "mean_absolute_difference_in_changes_between_members_as_percent_of_their_mean_size": 51.8}, "RPBE against r²SCAN+rVV10": {"on_each_member's_sign": {"agree": 5, "disagree": 0}, "on_each_pair's_order": {"agree": 7, "disagree": 0, "too_close_to_tell": 3}, "mean_difference": 0.118, "mean_absolute_difference_as_percent_of_the_mean_size": 11.7, "mean_absolute_difference_in_changes_between_members_as_percent_of_their_mean_size": 107.1}}}, {"quantity": "the segregation energy from a deep layer to the lowest site in the second outermost layer of the atoms that it replaces, with any cover left in place, in eV", "methods_and_checks": ["Plane-wave PAW DFT on slabs in the DFT code, with no zero-point terms. The structures were relaxed with r²SCAN+rVV10, and any other method is a single point on those. This sort of step missed our check against measurements. Against 6 measured segregation enthalpies on Si(001) and Ge(001), r²SCAN+rVV10 was off by 0.29 eV on average (53% of their mean size), and too low in 4. On the same structures the error was 0.30 eV (53%) in HSE06-D3(BJ), 0.26 eV (47%) in rev-vdW-DF2, 0.28 eV (51%) in RPBE. Of 9 differences over 0.3 eV between those cases, r²SCAN+rVV10 had the right sign in 8, and was off by 0.39 eV (72%) on average. The references are all one laboratory's, from growth that may not have reached equilibrium, and no compound was checked. RPBE has no dispersion term, so can put a state that dispersion binds, as it does a large adsorbed molecule, far too high. The methods' agreement is therefore also counted without it. "], "members": [{"member": "strained by −3.0% in its plane", "note": "Its own record lists a doubt. The program warned of one of its states in HSE06-D3(BJ).", "r²SCAN+rVV10": -0.44, "HSE06-D3(BJ)": -0.6, "rev-vdW-DF2": -0.31, "RPBE": -0.29}, {"member": "strained by −1.5% in its plane", "note": "Its own record lists a doubt. The program warned of one of its states in HSE06-D3(BJ).", "r²SCAN+rVV10": -0.56, "HSE06-D3(BJ)": -0.71, "rev-vdW-DF2": -0.42, "RPBE": -0.42}, {"member": "none", "note": "Its own record lists a doubt. On a finer k-mesh, r²SCAN+rVV10 gives -0.6 eV. The program warned of one of its states in HSE06-D3(BJ).", "r²SCAN+rVV10": -0.63, "HSE06-D3(BJ)": -0.8, "rev-vdW-DF2": -0.5, "RPBE": -0.49}, {"member": "strained by +1.5% in its plane", "note": "Its own record lists a doubt. In one of its states a bare dimer is flat, and the methods disagree on what that costs. The program warned of one of its states in HSE06-D3(BJ).", "r²SCAN+rVV10": -0.69, "HSE06-D3(BJ)": -0.84, "rev-vdW-DF2": -0.57, "RPBE": -0.58}, {"member": "strained by +3.0% in its plane", "note": "Its own record lists a doubt. In one of its states a bare dimer is flat, and the methods disagree on what that costs. Its deep reference's carrier is trapped far from the dopant, so the value depends on that depth.", "r²SCAN+rVV10": -0.7, "HSE06-D3(BJ)": -0.83, "rev-vdW-DF2": -0.61, "RPBE": -0.62}], "agreement": {"margin": 0.03, "all methods but RPBE": {"on_each_member's_sign": {"agree": 5, "disagree": 0}, "on_each_pair's_order": {"agree": 8, "disagree": 0, "too_close_to_tell": 2}}, "all methods": {"on_each_member's_sign": {"agree": 5, "disagree": 0}, "on_each_pair's_order": {"agree": 8, "disagree": 0, "too_close_to_tell": 2}}, "HSE06-D3(BJ) against r²SCAN+rVV10": {"on_each_member's_sign": {"agree": 5, "disagree": 0}, "on_each_pair's_order": {"agree": 8, "disagree": 0, "too_close_to_tell": 2}, "mean_difference": -0.152, "mean_absolute_difference_as_percent_of_the_mean_size": 25.2, "mean_absolute_difference_in_changes_between_members_as_percent_of_their_mean_size": 13.8}, "rev-vdW-DF2 against r²SCAN+rVV10": {"on_each_member's_sign": {"agree": 5, "disagree": 0}, "on_each_pair's_order": {"agree": 9, "disagree": 0, "too_close_to_tell": 1}, "mean_difference": 0.122, "mean_absolute_difference_as_percent_of_the_mean_size": 20.2, "mean_absolute_difference_in_changes_between_members_as_percent_of_their_mean_size": 16.9}, "RPBE against r²SCAN+rVV10": {"on_each_member's_sign": {"agree": 5, "disagree": 0}, "on_each_pair's_order": {"agree": 9, "disagree": 0, "too_close_to_tell": 1}, "mean_difference": 0.124, "mean_absolute_difference_as_percent_of_the_mean_size": 20.5, "mean_absolute_difference_in_changes_between_members_as_percent_of_their_mean_size": 26.2}}}]}